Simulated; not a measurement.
{"formula": "Hf2RuIn", "space_group": "P4/mmm", "property": "Mössbauer parameters", "of": {"nucleus": "99Ru"}, "method": {"name": "r²SCAN", "program": "dft", "known_error": "In our tests its isomer shifts missed 11 measured ones by 0.06 mm/s on average, of a range of 1.9."}, "notes": ["The parameters are for atoms at rest. Velocities are for the γ ray of 89.4 keV. The coupling is eQVzz, for the excited level's tabulated quadrupole moment Q of +231 mb (Stone, IAEA, INDC(NDS)-0833, 2021).", "The isomer shift is against Ru metal, from the density at the nucleus by a straight line that is fitted to the measured shifts of 11 sites. Four of those are complex ions, which we calculated in salts of our own choice. We haven't compared this nucleus's calculated couplings with measured ones.", "Spin–orbit coupling is left out, which can move the gradients at and beside Hf and In. In our tests it moved some heavy elements' by next to nothing, and Bi's in Bi₂Se₃ by over half."], "structure": {"cell": {"a": 3.136, "c": 7.912}, "sites": [["Hf", "2g", 0, 0, 0.2103], ["Ru", "1c", 0.5, 0.5, 0], ["In", "1d", 0.5, 0.5, 0.5]], "relaxed_in": "r²SCAN", "starting_structure": "a calculated one from the Alexandria database"}, "values": {"sites": {"Ru": {"isomer_shift_mm_per_s": 0.04, "quadrupole_coupling_mm_per_s": 0.25, "Vzz_1e21_V_per_m2": 3.23, "asymmetry": 0, "Vzz_axis": "along c"}}}, "ground_state": {"method": "r²SCAN", "program": "dft", "energy_above_hull_meV_per_atom": 101, "magnetic_order": "none"}, "notes_on_the_results": {"notes": ["By Löwdin's projections, Ru's d orbitals hold 7.36 electrons, and dxy + dx²−y² − (dxz + dyz)/2 − dz² is −0.10, with z along the axis of Vzz. These counts move charge from anions to cations, so they compare only between sites with like neighbours, and to about 0.03 electron. A positive imbalance makes Vzz more positive, but uneven p orbitals, which aren't counted, often outweigh it."]}, "run_times": {"this_property": ["r²SCAN single point with electric field gradients (4 atoms, 12,500 k-points): 24 s on 16 vCPUs (Intel Xeon).", "r²SCAN single point with electric field gradients (4 atoms, 5,054 k-points): 44 s on 4 vCPUs (Intel Xeon).", "r²SCAN single point (4 atoms, 2,700 k-points): 44 s on 4 vCPUs (Intel Xeon).", "Together these used 12 vCPU-minutes."]}}